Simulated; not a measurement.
{"series": "A free film of a compound in the phase monoclinic (P2₁/c) with (110) faces, 8 layers of cations thick, at its crystal's own lattice, with 1 × (O replaced by NH) on each face of the cell", "what_changes": "the compound", "about": "These values are gathered from the members' own records, and the series may have further members that aren't given here. A pair of members is compared in the methods that have both. The methods disagree on it if two put it in opposite orders, each by more than any stated margin, and it's otherwise too close to tell if one is within that margin. Signs are counted likewise. A percentage is null where the mean size is within the margin. Agreement between methods doesn't show that they're right.", "quantities": [{"quantity": "the mean surface energy of its two faces, against free NH3 and H2O at 0 K, in J/m²", "methods_and_checks": ["Single points, in VASP unless another code is named, on r²SCAN+rVV10 structures that the learned potential PET-MAD searched, at 0 K with static nuclei. One-shot HSE06 is HSE06's energy and levels on r²SCAN+rVV10's orbitals, without self-consistency. It hasn't been checked against measurements. A search with twice the effort, from another seed, found a lower form, by over 0.02 J/m², in 3 of 34 films with an ending or moved ions that keep their phase. The largest gain was 0.09 J/m², or 8% of their mean surface energy. The records give the forms so found, but a film with no such start may have missed as much."], "members": [{"member": "HfO2", "r²SCAN+rVV10": 2.388, "r²SCAN": 2.165, "PBEsol": 1.977, "LDA": 2.158, "one-shot HSE06": 1.979, "HSE06": 1.972}, {"member": "ZrO2", "r²SCAN+rVV10": 2.21, "r²SCAN": 2.003, "PBEsol": 1.835, "LDA": 2.019, "one-shot HSE06": 1.85, "HSE06": 1.849}, {"member": "Hf0.5Zr0.5O2", "r²SCAN+rVV10": 2.297, "r²SCAN": 2.082, "PBEsol": 1.905, "LDA": 2.087, "one-shot HSE06": 1.914, "HSE06": 1.91}], "agreement": {"margin": 0.02, "all methods": {"on_each_member's_sign": {"agree": 3, "disagree": 0}, "on_each_pair's_order": {"agree": 3, "disagree": 0}}, "r²SCAN against r²SCAN+rVV10": {"on_each_member's_sign": {"agree": 3, "disagree": 0}, "on_each_pair's_order": {"agree": 3, "disagree": 0}, "mean_difference": -0.215, "mean_absolute_difference_as_percent_of_the_mean_size": 9.4, "mean_absolute_difference_in_changes_between_members_as_percent_of_their_mean_size": 9.0}, "PBEsol against r²SCAN+rVV10": {"on_each_member's_sign": {"agree": 3, "disagree": 0}, "on_each_pair's_order": {"agree": 3, "disagree": 0}, "mean_difference": -0.393, "mean_absolute_difference_as_percent_of_the_mean_size": 17.1, "mean_absolute_difference_in_changes_between_members_as_percent_of_their_mean_size": 20.2}, "LDA against r²SCAN+rVV10": {"on_each_member's_sign": {"agree": 3, "disagree": 0}, "on_each_pair's_order": {"agree": 3, "disagree": 0}, "mean_difference": -0.21, "mean_absolute_difference_as_percent_of_the_mean_size": 9.2, "mean_absolute_difference_in_changes_between_members_as_percent_of_their_mean_size": 21.9}, "one-shot HSE06 against r²SCAN+rVV10": {"on_each_member's_sign": {"agree": 3, "disagree": 0}, "on_each_pair's_order": {"agree": 3, "disagree": 0}, "mean_difference": -0.384, "mean_absolute_difference_as_percent_of_the_mean_size": 16.7, "mean_absolute_difference_in_changes_between_members_as_percent_of_their_mean_size": 27.5}, "HSE06 against r²SCAN+rVV10": {"on_each_member's_sign": {"agree": 3, "disagree": 0}, "on_each_pair's_order": {"agree": 3, "disagree": 0}, "mean_difference": -0.388, "mean_absolute_difference_as_percent_of_the_mean_size": 16.9, "mean_absolute_difference_in_changes_between_members_as_percent_of_their_mean_size": 30.9}}}, {"quantity": "the film's energy over the compound's usual crystal, against free NH3 and H2O at 0 K, in meV per cation", "methods_and_checks": ["Single points, in VASP unless another code is named, on r²SCAN+rVV10 structures that the learned potential PET-MAD searched, at 0 K with static nuclei. One-shot HSE06 is HSE06's energy and levels on r²SCAN+rVV10's orbitals, without self-consistency. It hasn't been checked against measurements. A search with twice the effort, from another seed, found a lower form, by over 0.02 J/m², in 3 of 34 films with an ending or moved ions that keep their phase. The largest gain was 0.09 J/m², or 8% of their mean surface energy. The records give the forms so found, but a film with no such start may have missed as much."], "members": [{"member": "HfO2", "r²SCAN+rVV10": 705.7, "r²SCAN": 639.7, "PBEsol": 584.3, "LDA": 637.7, "one-shot HSE06": 584.7, "HSE06": 582.7}, {"member": "ZrO2", "r²SCAN+rVV10": 664.4, "r²SCAN": 602.3, "PBEsol": 551.7, "LDA": 607.2, "one-shot HSE06": 556.3, "HSE06": 555.9}, {"member": "Hf0.5Zr0.5O2", "r²SCAN+rVV10": 684.9, "r²SCAN": 620.8, "PBEsol": 567.9, "LDA": 622.2, "one-shot HSE06": 570.4, "HSE06": 569.2}], "agreement": {"margin": 3.0, "all methods": {"on_each_member's_sign": {"agree": 3, "disagree": 0}, "on_each_pair's_order": {"agree": 3, "disagree": 0}}, "r²SCAN against r²SCAN+rVV10": {"on_each_member's_sign": {"agree": 3, "disagree": 0}, "on_each_pair's_order": {"agree": 3, "disagree": 0}, "mean_difference": -64.1, "mean_absolute_difference_as_percent_of_the_mean_size": 9.4, "mean_absolute_difference_in_changes_between_members_as_percent_of_their_mean_size": 9.4}, "PBEsol against r²SCAN+rVV10": {"on_each_member's_sign": {"agree": 3, "disagree": 0}, "on_each_pair's_order": {"agree": 3, "disagree": 0}, "mean_difference": -117.0, "mean_absolute_difference_as_percent_of_the_mean_size": 17.1, "mean_absolute_difference_in_changes_between_members_as_percent_of_their_mean_size": 21.1}, "LDA against r²SCAN+rVV10": {"on_each_member's_sign": {"agree": 3, "disagree": 0}, "on_each_pair's_order": {"agree": 3, "disagree": 0}, "mean_difference": -62.6, "mean_absolute_difference_as_percent_of_the_mean_size": 9.1, "mean_absolute_difference_in_changes_between_members_as_percent_of_their_mean_size": 26.2}, "one-shot HSE06 against r²SCAN+rVV10": {"on_each_member's_sign": {"agree": 3, "disagree": 0}, "on_each_pair's_order": {"agree": 3, "disagree": 0}, "mean_difference": -115.0, "mean_absolute_difference_as_percent_of_the_mean_size": 16.7, "mean_absolute_difference_in_changes_between_members_as_percent_of_their_mean_size": 31.2}, "HSE06 against r²SCAN+rVV10": {"on_each_member's_sign": {"agree": 3, "disagree": 0}, "on_each_pair's_order": {"agree": 3, "disagree": 0}, "mean_difference": -116.0, "mean_absolute_difference_as_percent_of_the_mean_size": 16.9, "mean_absolute_difference_in_changes_between_members_as_percent_of_their_mean_size": 35.1}}}, {"quantity": "the film's gap, in eV", "methods_and_checks": ["Single points, in VASP unless another code is named, on r²SCAN+rVV10 structures that the learned potential PET-MAD searched, at 0 K with static nuclei. One-shot HSE06 is HSE06's energy and levels on r²SCAN+rVV10's orbitals, without self-consistency. The crystals' ionisation energies in HSE06, one-shot or self-consistent, against 9 from photoemission on oxides and GaN: 7% off on average (our mark is 10%), and 3 are too large in size; the changes between them are 71% off (mark 50%), and 24 of 27 go the right way. This missed our marks. A search with twice the effort, from another seed, found a lower form, by over 0.02 J/m², in 3 of 34 films with an ending or moved ions that keep their phase. The largest gain was 0.09 J/m², or 8% of their mean surface energy. The records give the forms so found, but a film with no such start may have missed as much. With hydrogen on the faces, the levels depend on which of several nearly tied arrangements is lowest. In 33 of our first 94 watered films with several forms, those within 0.1 eV of each other differed by over 0.5 eV in the vacuum's step, and by up to 1.9 eV, or 30% of an ionisation energy. One-shot gaps are wider than self-consistent ones by 10% in TiO2, 32% in CeO2, and within 5% of them in our other compounds that had both."], "members": [{"member": "HfO2", "r²SCAN+rVV10": 3.98, "one-shot HSE06": 4.88, "HSE06": 4.77}, {"member": "ZrO2", "r²SCAN+rVV10": 3.9, "one-shot HSE06": 4.95, "HSE06": 4.81}, {"member": "Hf0.5Zr0.5O2", "r²SCAN+rVV10": 3.87, "one-shot HSE06": 4.88, "HSE06": 4.76}], "agreement": {"margin": 0.05, "all methods": {"on_each_member's_sign": {"agree": 3, "disagree": 0}, "on_each_pair's_order": {"agree": 0, "disagree": 1, "too_close_to_tell": 2}}, "one-shot HSE06 against r²SCAN+rVV10": {"on_each_member's_sign": {"agree": 3, "disagree": 0}, "on_each_pair's_order": {"agree": 0, "disagree": 1, "too_close_to_tell": 2}, "mean_difference": 0.987, "mean_absolute_difference_as_percent_of_the_mean_size": 25.2, "mean_absolute_difference_in_changes_between_members_as_percent_of_their_mean_size": 136.4}, "HSE06 against r²SCAN+rVV10": {"on_each_member's_sign": {"agree": 3, "disagree": 0}, "on_each_pair's_order": {"agree": 0, "disagree": 0, "too_close_to_tell": 3}, "mean_difference": 0.863, "mean_absolute_difference_as_percent_of_the_mean_size": 22.0, "mean_absolute_difference_in_changes_between_members_as_percent_of_their_mean_size": 109.1}}}, {"quantity": "the crystal's ionisation energy through the film's faces, as their mean, in eV", "methods_and_checks": ["Single points, in VASP unless another code is named, on r²SCAN+rVV10 structures that the learned potential PET-MAD searched, at 0 K with static nuclei. One-shot HSE06 is HSE06's energy and levels on r²SCAN+rVV10's orbitals, without self-consistency. The crystals' ionisation energies in HSE06, one-shot or self-consistent, against 9 from photoemission on oxides and GaN: 7% off on average (our mark is 10%), and 3 are too large in size; the changes between them are 71% off (mark 50%), and 24 of 27 go the right way. This missed our marks. A search with twice the effort, from another seed, found a lower form, by over 0.02 J/m², in 3 of 34 films with an ending or moved ions that keep their phase. The largest gain was 0.09 J/m², or 8% of their mean surface energy. The records give the forms so found, but a film with no such start may have missed as much. With hydrogen on the faces, the levels depend on which of several nearly tied arrangements is lowest. In 33 of our first 94 watered films with several forms, those within 0.1 eV of each other differed by over 0.5 eV in the vacuum's step, and by up to 1.9 eV, or 30% of an ionisation energy. One-shot gaps are wider than self-consistent ones by 10% in TiO2, 32% in CeO2, and within 5% of them in our other compounds that had both."], "members": [{"member": "HfO2", "r²SCAN+rVV10": 5.91, "one-shot HSE06": 6.64, "HSE06": 6.56}, {"member": "ZrO2", "r²SCAN+rVV10": 5.82, "one-shot HSE06": 6.55, "HSE06": 6.47}, {"member": "Hf0.5Zr0.5O2", "r²SCAN+rVV10": 5.86, "one-shot HSE06": 6.59, "HSE06": 6.51}], "agreement": {"margin": 0.05, "all methods": {"on_each_member's_sign": {"agree": 3, "disagree": 0}, "on_each_pair's_order": {"agree": 1, "disagree": 0, "too_close_to_tell": 2}}, "one-shot HSE06 against r²SCAN+rVV10": {"on_each_member's_sign": {"agree": 3, "disagree": 0}, "on_each_pair's_order": {"agree": 1, "disagree": 0, "too_close_to_tell": 2}, "mean_difference": 0.73, "mean_absolute_difference_as_percent_of_the_mean_size": 12.5, "mean_absolute_difference_in_changes_between_members_as_percent_of_their_mean_size": 0.0}, "HSE06 against r²SCAN+rVV10": {"on_each_member's_sign": {"agree": 3, "disagree": 0}, "on_each_pair's_order": {"agree": 1, "disagree": 0, "too_close_to_tell": 2}, "mean_difference": 0.65, "mean_absolute_difference_as_percent_of_the_mean_size": 11.1, "mean_absolute_difference_in_changes_between_members_as_percent_of_their_mean_size": 0.0}}}, {"quantity": "the energy of the change from the bare film, against free NH3 and H2O at 0 K, in eV for each (O replaced by NH)", "methods_and_checks": ["Single points, in VASP unless another code is named, on r²SCAN+rVV10 structures that the learned potential PET-MAD searched, at 0 K with static nuclei. One-shot HSE06 is HSE06's energy and levels on r²SCAN+rVV10's orbitals, without self-consistency. It hasn't been checked against measurements. A search with twice the effort, from another seed, found a lower form, by over 0.02 J/m², in 3 of 34 films with an ending or moved ions that keep their phase. The largest gain was 0.09 J/m², or 8% of their mean surface energy. The records give the forms so found, but a film with no such start may have missed as much."], "members": [{"member": "HfO2", "r²SCAN+rVV10": 1.153, "r²SCAN": 1.187, "PBEsol": 1.057, "LDA": 1.038, "one-shot HSE06": 1.095, "HSE06": 1.093}, {"member": "ZrO2", "r²SCAN+rVV10": 1.198, "r²SCAN": 1.23, "PBEsol": 1.112, "LDA": 1.097, "one-shot HSE06": 1.149, "HSE06": 1.15}, {"member": "Hf0.5Zr0.5O2", "r²SCAN+rVV10": 1.174, "r²SCAN": 1.208, "PBEsol": 1.084, "LDA": 1.068, "one-shot HSE06": 1.122, "HSE06": 1.122}], "agreement": {"margin": 0.03, "all methods": {"on_each_member's_sign": {"agree": 3, "disagree": 0}, "on_each_pair's_order": {"agree": 1, "disagree": 0, "too_close_to_tell": 2}}, "r²SCAN against r²SCAN+rVV10": {"on_each_member's_sign": {"agree": 3, "disagree": 0}, "on_each_pair's_order": {"agree": 1, "disagree": 0, "too_close_to_tell": 2}, "mean_difference": 0.0333, "mean_absolute_difference_as_percent_of_the_mean_size": 2.8, "mean_absolute_difference_in_changes_between_members_as_percent_of_their_mean_size": null}, "PBEsol against r²SCAN+rVV10": {"on_each_member's_sign": {"agree": 3, "disagree": 0}, "on_each_pair's_order": {"agree": 1, "disagree": 0, "too_close_to_tell": 2}, "mean_difference": -0.0907, "mean_absolute_difference_as_percent_of_the_mean_size": 7.7, "mean_absolute_difference_in_changes_between_members_as_percent_of_their_mean_size": null}, "LDA against r²SCAN+rVV10": {"on_each_member's_sign": {"agree": 3, "disagree": 0}, "on_each_pair's_order": {"agree": 1, "disagree": 0, "too_close_to_tell": 2}, "mean_difference": -0.107, "mean_absolute_difference_as_percent_of_the_mean_size": 9.1, "mean_absolute_difference_in_changes_between_members_as_percent_of_their_mean_size": null}, "one-shot HSE06 against r²SCAN+rVV10": {"on_each_member's_sign": {"agree": 3, "disagree": 0}, "on_each_pair's_order": {"agree": 1, "disagree": 0, "too_close_to_tell": 2}, "mean_difference": -0.053, "mean_absolute_difference_as_percent_of_the_mean_size": 4.5, "mean_absolute_difference_in_changes_between_members_as_percent_of_their_mean_size": null}, "HSE06 against r²SCAN+rVV10": {"on_each_member's_sign": {"agree": 3, "disagree": 0}, "on_each_pair's_order": {"agree": 1, "disagree": 0, "too_close_to_tell": 2}, "mean_difference": -0.0533, "mean_absolute_difference_as_percent_of_the_mean_size": 4.5, "mean_absolute_difference_in_changes_between_members_as_percent_of_their_mean_size": null}}}, {"quantity": "the mean surface stress, in N/m", "methods_and_checks": ["Single points, in VASP unless another code is named, on r²SCAN+rVV10 structures that the learned potential PET-MAD searched, at 0 K with static nuclei. One-shot HSE06 is HSE06's energy and levels on r²SCAN+rVV10's orbitals, without self-consistency. It hasn't been checked against measurements. A search with twice the effort, from another seed, found a lower form, by over 0.02 J/m², in 3 of 34 films with an ending or moved ions that keep their phase. The largest gain was 0.09 J/m², or 8% of their mean surface energy. The records give the forms so found, but a film with no such start may have missed as much."], "members": [{"member": "HfO2", "r²SCAN+rVV10": -0.78}, {"member": "ZrO2", "r²SCAN+rVV10": -0.85}, {"member": "Hf0.5Zr0.5O2", "r²SCAN+rVV10": -0.83}]}]}